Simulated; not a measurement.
{"step": "CHCC* → CH* + C2*", "covered_by": "O*, 9 in the cell, or 8.1 a nm²", "face": "CoSi₂(111)", "about": "Part of a network of reactions for the thermal atomic layer deposition of CoSi2 on itself. The slab was cut from the crystal at rev-vdW-DF2's lattice (a = 5.349 Å), and is 10.7 Å thick, with its lowest 50% of atoms held and Si outermost. In rev-vdW-DF2 it had the lowest surface energy of 18 endings of 9 low-index faces that aren't polar, each in its smallest cell, at chemical potentials midway between those of the film's equilibria with its two neighbouring solids. In rev-vdW-DF2's tests of this slab with Cl, CO and an adatom, a finer k-mesh than the energies' moved an energy of adsorption by up to 0.02 eV (1.6%), a wider cell (where the site was the same) by 0.01 eV (1.2%), and more held layers by 0.09 eV (7.5%), where the percentages are of those energies' mean size.", "method": "Plane-wave PAW DFT in our DFT code. rev-vdW-DF2 made the structures and vibrations, from starts that learned potentials proposed, and r²SCAN+rVV10, optB88-vdW and RPBE are single points on those structures. optB88-vdW is close kin to rev-vdW-DF2, so their agreement shows little. RPBE has no dispersion, so it binds large fragments too weakly, to the slab and to each other. A star marks what is adsorbed. Energies are electronic, with no zero-point energy unless they say so. PET-MAD ran with D3 dispersion. The slab is Co36Si72, with its lowest 54 atoms held, in a cell of 1.12 nm² by 25 Å, with a dipole correction. Its k-mesh is 2×2 shifted for structures and 3×3 shifted for energies, which are extrapolated from a Gaussian smearing of 0.2 eV. Each energy had a search for lower electronic states. rev-vdW-DF2's also tested for a magnet, and the other methods have spin only where it found one. In a bond or a structure the slab's atoms are marked (s) and the layer's (l), and z is from the slab's highest atom under the layer alone. Atoms count as bonded within 1.22 times the sum of their covalent radii plus 0.1 Å, and hollows of different stacking aren't told apart. Wavenumbers are with the slab held still, so by the reduced mass the stretch of a bond to one of its atoms is too low, by up to about half where that atom is much the lighter. The layer is held still too, so the stretch of a heavy atom's bond to one of its light atoms can be several times too low. The layer's copies are spectators, and whatever the equation names is added to them. Every structure has that same count, which stay whole on the slab but are arranged anew, and its energy is taken against the layer alone, as its own search arranged it, which needn't be the lowest way. What is added can squeeze the spectators into the rest of a small cell, which can cost more than on a wide face at this coverage. Only a metal atom that is added, bare or in a complex, may bond to spectators, and not if one of its ligands is their like. Any other bond to one counts as another species, and so as another step. Whether such a layer would form, or last at a process's temperature, isn't tested here. Each reactant and product is at its lowest found, in a cell of its own with the whole layer.", "the_layer_alone_in_rev-vdW-DF2": {"copies_by_their_bonds": {"O to 1 Co and 1 Si": 4, "O to 1 Co and 2 Si": 3, "O to 2 Si": 2}, "it_rebuilds_the_face": "It moves atoms of the slab by up to about 1.4 Å."}, "search": "The learned potential PET-MAD began 18 scans and 40 guesses with the bonds half made, tried tops in 64 further arrangements of the spectators, and refined the lowest. DFT tried 1 of its lowest paths, and a lower one may exist. Moves between sites, of the spectators too, are taken to be faster than the step.", "known_errors": ["Against 15 barriers of small molecules on Ru, Rh, Ir and NiAl, derived from measurements (three are those of functionals that match molecular beams, one of them RPBE), the mean absolute error was 0.41 eV (46% of the mean size) in rev-vdW-DF2, 0.50 (55%) in r²SCAN+rVV10, 0.35 (39%) in optB88-vdW and 0.16 (18%) in RPBE. On average rev-vdW-DF2 put the 7 from the gas 0.56 eV (77%) too low, the 5 splittings on the surface 0.29 eV (31%) too low and the 3 recombinations 0.28 eV (22%) too high. In rev-vdW-DF2, 29 differences between them of over 0.2 eV (0.87 on average) were 58% off, and 86% had the right sign. So rev-vdW-DF2 missed our pass mark (0.2 eV and 25%, with differences under 50% off and 85% right in sign). RPBE met it. Trends between faces are barely tested. No measured case had a halogen, a precursor or a large ligand, or was on Mo or a silicide.", "That check is of clean faces. Among spectators only two values were checked, water's binding among O on Ru and CO's barrier to burning among O on Rh (with 0.44 of a layer, against the measured 0.5), and the mean absolute error was 0.18 eV (20% of the mean size) in rev-vdW-DF2, 0.33 (37%) in r²SCAN+rVV10, 0.18 (21%) in optB88-vdW and 0.27 (30%) in RPBE. These are too few for a pass.", "A lower arrangement may exist. A fragment that is no step's reactant has seldom had such a start.", "Of 161 random states and tops on covered faces, a search twice as long from another seed found one lower by over 0.1 eV for 29 (18%), by 1.12 eV at most, and only a higher one for 25. It found one for 1 of the 2 that had none.", "In 14 random cases with no spin in the narrower cells, VASP's r²SCAN+rVV10 gave the saddles' heights over their two ends within 0.008 eV of this program's on average (1.0% of their mean size), and 0.04 eV at worst."], "outcome": "The top is a saddle that was converged on DFT's forces, with a negative curvature along its mode. DFT relaxations from its two sides gave the structures before and after it. Those could stop at 0.05 eV/Å, so either may be a shelf and no true minimum.", "top_above_the_reactants_eV": {"covered": {"r²SCAN+rVV10": 2.13, "optB88-vdW": 1.91, "RPBE": 1.74}, "clean": {"rev-vdW-DF2": 1.37, "r²SCAN+rVV10": 1.46, "optB88-vdW": 1.24, "RPBE": 1.28}}, "top_above_the_products_eV": {"covered": {"r²SCAN+rVV10": 0.46, "optB88-vdW": 0.79, "RPBE": 0.54}, "clean": {"rev-vdW-DF2": 0.43, "r²SCAN+rVV10": 0.59, "optB88-vdW": 0.4, "RPBE": 0.35}}, "reaction_energy_eV": {"covered": {"rev-vdW-DF2": 1.35, "r²SCAN+rVV10": 1.66, "optB88-vdW": 1.12, "RPBE": 1.19, "range": "0.54 eV, 41% of their mean size (0.54 eV without RPBE)", "signs": "agree"}, "clean": {"rev-vdW-DF2": 0.94, "r²SCAN+rVV10": 0.87, "optB88-vdW": 0.83, "RPBE": 0.93}}, "rise_of_the_top_from_the_clean_face_eV": {"r²SCAN+rVV10": -0.87, "optB88-vdW": -0.69, "RPBE": -0.63, "signs": "agree"}, "rates": {"about": "By transition-state theory, at kT/h over the highest in free energy of the top and the two sides, with no tunnelling, diffusion or count of equivalent paths. Where two fragments meet, a constant is per site, and is to be multiplied by both coverages. The adsorbate's atoms vibrate harmonically on a rigid slab, with imaginary modes and those under 50 cm⁻¹ raised to that, which understates the entropy of what is loosely bound. They leave out the layer's own vibrations and the entropy of its arrangements.", "°C": [200, 300, 400], "forward": {"rev-vdW-DF2_zero_point_change_to_the_top_eV": -0.05, "rev-vdW-DF2_prefactor_over_the_top_at_300_°C_per_s": "5.0e+12", "log10_rate_constant_per_s": {"rev-vdW-DF2": [-7.7, -4.1, -1.6], "r²SCAN+rVV10": [-9.4, -5.5, -2.8], "optB88-vdW": [-7.2, -3.7, -1.2], "RPBE": [-5.3, -2.1, 0.1], "range": [4.1, 3.4, 2.9], "range_without_RPBE": [2.2, 1.8, 1.6]}}, "backward": {"rev-vdW-DF2_zero_point_change_to_the_top_eV": -0.04, "rev-vdW-DF2_prefactor_over_the_top_at_300_°C_per_s": "6.0e+12", "log10_rate_constant_per_s": {"rev-vdW-DF2": [6.6, 7.7, 8.5], "r²SCAN+rVV10": [8.2, 9.1, 9.6], "optB88-vdW": [4.8, 6.2, 7.2], "RPBE": [7.3, 8.3, 9.0], "range": [3.4, 2.9, 2.4], "range_without_RPBE": [3.4, 2.9, 2.4]}}}, "in_rev-vdW-DF2": {"apart": {"CHCC*": "C to 1 Co and 1 Si; C to 1 Co; C to 1 Si", "CH*": "C to 2 Co and 2 Si", "C2*": "C to 1 Co and 1 Si (×2)"}, "along_the_path": {"before": {"eV_against_the_top_on_the_structures_mesh": -0.39, "parting_C2–C3_Å": 1.54, "bonded": "C to 1 Co and 1 Si (×2); C to 1 Co and 2 Si"}, "top": {"eV_against_the_top_on_the_structures_mesh": 0.0, "parting_C2–C3_Å": 2.07, "bonded": "C to 1 Co and 1 Si (×2); C to 1 Co and 2 Si"}, "after": {"eV_against_the_top_on_the_structures_mesh": -0.69, "parting_C2–C3_Å": 2.97, "bonded": "C to 1 Co and 1 Si (×2); C to 1 Co and 2 Si"}}, "at_the_top": {"bonds_to_the_slab_Å": {"C1–Si(s)": [1.88], "C1–Co(s)": [1.98], "C2–Si(s)": [1.82], "C2–Co(s)": [2.15], "C3–Si(s)": [1.86, 2.08], "C3–Co(s)": [2.0]}, "own_bonds_Å": {"C1–C2": 1.3, "C3–H4": 1.1}, "bader_charge_e": -2.67, "bader_charges_e": {"C1": -0.74, "C2": -0.82, "C3": -1.21, "H4": 0.1}, "work_function_eV": {"the_layer_alone": 5.87, "with_it": 5.81}, "wavenumbers_cm-1": "303i 268 328 389 441 491 616 637 797 905 1668 3008", "to_the_nearest_spectators_Å": ["C1–O(l) 2.73", "C1–O(l) 2.84", "C3–O(l) 2.99"], "structure_Å": "C1 0.00 0.00 0.35; C2 -1.25 -0.29 0.54; C3 -2.04 -2.19 0.30; H4 -2.38 -2.46 1.31; Co(s) -0.80 0.77 -1.28; Si(s) 1.87 -0.10 0.49; Si(s) -3.01 -0.36 0.07; Co(s) -2.92 -2.09 -1.50; Si(s) -0.97 -3.28 -0.76; O(l) 2.17 1.19 1.52; O(l) 2.23 -1.67 0.94; O(l) -4.23 -0.36 1.23"}}, "doubts": ["Some of these results are doubtful; see the notes after them."], "notes_on_the_results": {"doubts": ["CHCC*, with the layer, moves an atom of the slab by about 1.89 Å, so it doesn't simply lie on the face as that was cut.", "In rev-vdW-DF2 3 of 5 starts of CHCC* didn't stay as they were. The lowest of those moved an atom of the surface by 2.0 Å, 0.09 eV below the given state, which may be short-lived.", "CH*, with the layer, moves an atom of the slab by about 1.81 Å, so it doesn't simply lie on the face as that was cut.", "In rev-vdW-DF2 1 of 4 starts of CH* didn't stay as they were. The lowest of those moved an atom of the surface by 2.0 Å, 0.87 eV above the given state.", "C2*, with the layer, moves an atom of the slab by about 1.84 Å, so it doesn't simply lie on the face as that was cut.", "In rev-vdW-DF2 1 of 5 starts of C2* didn't stay as they were. The lowest of those moved an atom of the surface by 2.4 Å, 0.21 eV below the given state, which may be short-lived.", "The top, with the layer, moves an atom of the slab by about 1.61 Å, so it doesn't simply lie on the face as that was cut."]}, "run_times": ["a search for a fragment's layers with the learned potential PET-MAD (126 atoms): 4,763 s on 16 vCPUs (AMD EPYC).", "anneals by molecular dynamics, and relaxations with a learned potential, and not DFT (117 atoms): 65 s on one shared H100.", "relaxations with a learned potential, and not DFT (117 atoms): 2 s on one shared H100.", "rev-vdW-DF2 relaxation of a slab in our DFT code, 5 runs (117 atoms): 71 to 367 s each on 16 vCPUs (AMD EPYC, Intel Xeon).", "rev-vdW-DF2 single point on a slab in our DFT code, with a search for lower electronic states, 5 runs (117 to 121 atoms): 34 to 552 s each on 16 vCPUs (AMD EPYC, Intel Xeon).", "a search for a fragment's poses with the learned potential PET-MAD (112 atoms): 548 s on 16 vCPUs (AMD EPYC).", "a search for a step's saddles with the learned potential PET-MAD, 2 runs (112 to 121 atoms): 900 to 2,911 s each on 16 vCPUs (AMD EPYC, Intel Xeon).", "a search for a fragment's poses among spectators with the learned potential PET-MAD (121 atoms): 1,246 s on 16 vCPUs (Intel Xeon).", "rev-vdW-DF2 search for a saddle and its ends in our DFT code, with the learned potential PET-MAD choosing the steps (121 atoms): 760 s on 16 vCPUs (AMD EPYC).", "r²SCAN+rVV10 single point on a slab in our DFT code, with a search for lower electronic states, 3 runs (117 to 121 atoms): 168 to 239 s each on 16 vCPUs (AMD EPYC, Intel Xeon).", "optB88-vdW single point on a slab in our DFT code, with a search for lower electronic states, 3 runs (117 to 121 atoms): 58 to 177 s each on 16 vCPUs (AMD EPYC, Intel Xeon).", "RPBE single point on a slab in our DFT code, with a search for lower electronic states, 3 runs (117 to 121 atoms): 31 to 66 s each on 16 vCPUs (AMD EPYC).", "rev-vdW-DF2 force constants of an adsorbate by finite differences in our DFT code (121 atoms): 328 s on 16 vCPUs (AMD EPYC)."]}